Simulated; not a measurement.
{"formula": "YPtGa6", "space_group": "P4/mmm", "property": "relaxed structure and formation energy", "method": {"name": "r²SCAN", "program": "dft", "known_error": "On alloys and other crystals with few anions or none in our tests, it missed measured formation enthalpies by 0.05 eV per atom and volumes by 1.5% on average. Its competing phases and elements may have used any of our builds. Put on one zero, their energies agreed within 0.13 meV per atom in nine of ten, but about one magnetic run in fifty ended in another state."}, "notes": ["A learned potential took the relaxation's first steps, and DFT finished it. No distortion of lower symmetry was looked for, except any that an order of spins or orbitals brings, so the crystal may be unstable against one.", "The values with spin–orbit coupling rest on a further run, with no atom moved. All the others leave it out.", "The hull is built from a list of measured and predicted phases of these elements, in the same method. Most of those were relaxed by a learned potential and then loosely by DFT, which in a few left the potential's cell as it was.", "In our tests the cohesive energies of 22 transition metals missed by 0.4 eV per atom on average, and a compound carries its elements' errors in proportion.", "The states at the Fermi level are averaged over about 0.1 eV.", "A label such as Ga1 counts that element's sites, in the structure's order.", "The formation energy is relative to hcp Y (ferromagnetic in r²SCAN, unlike the real metal; the moments lower that metal by about 40 meV per Y atom), fcc Pt and α-Ga.", "Our list of phases has no other structure of this formula, so none was compared."], "structure": {"cell": {"a": 4.263, "c": 8.088}, "sites": [["Y", "1a", 0, 0, 0], ["Pt", "1b", 0, 0, 0.5], ["Ga", "2h", 0.5, 0.5, 0.1471], ["Ga", "4i", 0, 0.5, 0.3259]], "relaxed_in": "r²SCAN", "before_relaxation": {"source": "a calculated one from the Alexandria database", "space_group": "P4/mmm", "cell": {"a": 4.254, "c": 8.386}, "sites": [["Y", "1a", 0, 0, 0], ["Pt", "1b", 0, 0, 0.5], ["Ga", "2h", 0.5, 0.5, 0.1434], ["Ga", "4i", 0, 0.5, 0.3257]]}}, "values": {"formation_energy_eV_per_atom": -0.529, "energy_above_hull_meV_per_atom": 15, "cohesive_energy_eV_per_atom": 3.88, "band_gap_eV": 0.0, "states_at_fermi_level_per_eV_per_atom": 0.26, "unenhanced_sommerfeld_coefficient_mJ_per_K2_per_mol_of_atoms": 0.62, "density_g_per_cm3": 7.93, "volume_Å3_per_atom": 18.37, "magnetic_order": "none", "formation_energy_with_spin_orbit_eV_per_atom": -0.525, "band_gap_with_spin_orbit_eV": 0.0, "states_at_fermi_level_with_spin_orbit_per_eV_per_atom": 0.26, "dimensions_of_bonding": 3, "is_polar": false, "nearest_neighbours_Å": {"Ga–Ga": 2.38, "Pt–Ga": 2.55, "Y–Ga": 3.24}, "neighbours": {"Y": "16 Ga (8 at 3.24 and 8 at 3.39 Å)", "Pt": "8 Ga at 2.55 Å [cube]", "Ga1": "5 Ga (1 at 2.38 and 4 at 2.58 Å) and 4 Y at 3.24 Å", "Ga2": "2 Pt at 2.55 Å, 7 Ga (2 at 2.58, 1 at 2.82 and 4 at 3.01 Å) and 2 Y at 3.39 Å"}, "lowest_mixture_of_other_formulas": [{"formula": "Y4Pt3Ga16", "space_group": "P4/mmm", "share_of_atoms": 0.719, "formation_energy_eV_per_atom": -0.674, "structure_is_from": "Alexandria"}, {"formula": "PtGa5", "space_group": "P2_1/m", "share_of_atoms": 0.188, "formation_energy_eV_per_atom": -0.323, "structure_is_from": "the Materials Project"}, {"formula": "Ga", "share_of_atoms": 0.094}], "energy_above_that_mixture_meV_per_atom": 15}, "notes_on_the_results": {"notes": ["No moments survive from a start with parallel spins."]}, "run_times": {"relaxation_and_ground_state": ["The learned potential PET-MAD, first guess at the structure, which DFT may not use (8 atoms): 9 s on 4 vCPUs (AMD EPYC).", "r²SCAN single point, 4 runs (8 atoms): from 8 s (216 k-points, light settings) to 12 s (216 k-points, spin-polarised, light settings) on 4 vCPUs (AMD EPYC), summing to 41 s.", "r²SCAN relaxation (8 atoms, 294 k-points, 7 steps): 25 s on 4 vCPUs (AMD EPYC).", "r²SCAN relaxation (8 atoms, 576 k-points, 6 steps): 13 s on 16 vCPUs (AMD EPYC).", "r²SCAN single point with band energies (8 atoms, 294 k-points, bands at 158 k-points): 18 s on 4 vCPUs (AMD EPYC).", "r²SCAN single point with density of states (8 atoms, 128 k-points, 1,024-point k-mesh for the density of states): 16 s on 4 vCPUs (AMD EPYC).", "r²SCAN+SOC single point with density of states (8 atoms, 128 k-points, 1,024-point k-mesh for the density of states): 16 s on 16 vCPUs (AMD EPYC).", "Together these used 15 vCPU-minutes."]}}